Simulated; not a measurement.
{"formula": "RbY2AgS4", "space_group": "Cmcm", "property": "orbital make-up of the electronic states", "method": {"name": "r²SCAN+rVV10, with Löwdin's projections of the states", "program": "our DFT code", "known_error": "In our tests on 61 crystals, our DFT code and VASP agreed within 0.05 eV on a centre and 1 point on a share nine times in ten, but another choice of orbitals often changes a share by 10 to 60% of itself, and typically moves a centre by 0.1 eV, or by 0.3 for an early metal's d and 0.7 for a metal's p."}, "notes": ["Our DFT code projects the states on free atoms' orbitals, made orthogonal by Löwdin's method, and our own script averages over energy, so counts and shares are approximate.", "A shell's centre is the mean energy of the middle 80% of its filled states, over all its element's atoms, and its marks are the means around their 10% and 90% points. Its count includes its share of the bonds, so a formally empty shell has one too.", "Energies are from the valence-band top, and states are counted down to −12 eV, or −17 for Rb 4p, Y 4d and S 3p. A shell may have gaps between its marks, so its centre is a mean and needn't be a level. Weight in a distant band can pull a mark far out, and the centre too.", "The shares of the highest filled and the lowest empty state are means over any states that are degenerate with them. Those within 0.3 eV can differ, since a flatter band nearby can outweigh that state.", "The rest of the states lies in shells that aren't named, such as most elements' outer s, or in no orbital, as between the atoms. Most metals' empty p shells aren't projected on, so their neighbours' counts and shares take in part of that weight.", "The d shell of Y is wide enough to take in part of the neighbours' states, so its weight in the filled states can be too high.", "These states are calculated without spin–orbit coupling, which would split Rb 4p.", "The remaining notes are on the crystal's structure and ground state.", "r²SCAN+rVV10 puts Cu's and Ag's filled d levels too high, so such a compound's gap is typically 0.6 to 1.1 eV too narrow, and can close."], "structure": {"cell": {"a": 4.05, "b": 13.579, "c": 14.124}, "sites": [["Rb", "4c", 0, 0.1157, 0.25], ["Ag", "4c", 0, 0.8346, 0.25], ["Y", "8f", 0, 0.3679, 0.0644], ["S", "4a", 0, 0, 0], ["S", "4c", 0, 0.4392, 0.25], ["S", "8f", 0, 0.2625, 0.6007]], "relaxed_in": "r²SCAN+rVV10", "starting_structure": "a calculated one, made by putting other elements into a structure from the Materials Project or the Crystallography Open Database and relaxing it with the learned potential PET-OMat"}, "values": {"filled_shells": {"Rb 4p": {"electrons_per_atom": 6.0, "centre_eV": -10.23, "lower_mark_eV": -10.4, "upper_mark_eV": -10.1}, "Ag 4d": {"electrons_per_atom": 9.7, "centre_eV": -3.81, "lower_mark_eV": -4.8, "upper_mark_eV": -1.3}, "Y 4d": {"electrons_per_atom": 1.8, "centre_eV": null, "lower_mark_eV": null, "upper_mark_eV": -1.4}, "S 3p": {"electrons_per_atom": 4.9, "centre_eV": -2.4, "lower_mark_eV": -4.4, "upper_mark_eV": -0.8}}, "shares_within_0.3_eV_of_the_valence_band_top_percent": {"S 3p": 71, "Ag 4d": 22, "Y 4d": 5, "the rest": 3}, "shares_within_0.3_eV_of_the_conduction_band_bottom_percent": {"Y 4d": 79, "S 3p": 10, "Ag 4d": 1, "the rest": 9}, "shares_of_the_highest_filled_state_percent": {"S 3p": 73, "Ag 4d": 22, "Y 4d": 3, "the rest": 2}, "shares_of_the_lowest_empty_state_percent": {"Y 4d": 77, "S 3p": 10, "Ag 4d": 2, "the rest": 10}}, "ground_state": {"method": "r²SCAN+rVV10", "program": "our DFT code", "energy_above_hull_meV_per_atom": 22, "magnetic_order": "none"}, "notes_on_the_results": {"notes": ["Part of Y 4d lies far down, among the s bands, which pull its lower mark down to −11.6 eV, and can pull its centre too, which comes out at −3.59 eV, so neither is given as a value.", "The highest energy at which Rb 4p holds most of the states is −10.10 eV, and the next band begins 5.15 eV above that."]}, "run_times": {"this_property": ["Our DFT code, r²SCAN+rVV10 single point with density of states (16 atoms, 147 k-points, 784-point k-mesh for the density of states): 38 s on 16 vCPUs (AMD EPYC)."]}}